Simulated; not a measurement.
{"formula": "NdMoBO6", "space_group": "P2_1/c", "property": "band gap", "method": {"name": "HSE06, without phonons or spin–orbit coupling", "program": "our DFT code"}, "notes": ["HSE06's band edges were sought on its k-mesh, at points where the ground state's bands lie at or near their edges, and where its own levels pointed to a narrower gap. So a place that symmetry doesn't fix is usually taken from those bands, and is only rough.", "Real 4f levels can lie within the gap, and absorb light below it.", "Coordinates of k are in the reciprocal axes of the conventional cell.", "The remaining notes are on the crystal's structure and ground state.", "Nd is calculated as trivalent, with its 4f electrons held in the core, so their moment and levels are left out. Its PAW file is pslibrary's, regenerated with an added f projector that was set by agreement with VASP."], "structure": {"cell": {"a": 10.204, "b": 4.137, "c": 11.905, "beta": 116.6}, "sites": [["Nd", "4e", 0.1958, 0.2073, 0.0292], ["Mo", "4e", 0.3541, 0.6981, 0.8167], ["B", "4e", 0.0024, 0.6654, 0.8088], ["O", "4e", 0.0016, 0.7274, 0.4137], ["O", "4e", 0.0321, 0.1609, 0.3012], ["O", "4e", 0.2627, 0.7162, 0.4108], ["O", "4e", 0.2572, 0.7128, 0.1488], ["O", "4e", 0.3369, 0.2231, 0.2999], ["O", "4e", 0.4572, 0.2263, 0.1076]], "relaxed_in": "r²SCAN", "starting_structure": "a measured one from the Crystallography Open Database"}, "values": {"band_gap_eV": 5.04, "gap_type": "indirect", "valence_top_at": "zone-boundary point k = (0, 0.5, 0)", "conduction_bottom_at": "near k = (0.35, 0, −0.15)", "least_direct_gap_eV": 5.3, "least_direct_gap_at": "near k = (0.19, 0, 0.09)"}, "ground_state": {"method": "r²SCAN", "program": "our DFT code", "energy_above_hull_meV_per_atom": 14, "band_gap_eV": 3.98, "magnetic_order_without_4f_moments": "none"}, "notes_on_the_results": {"on_the_method": {"known_error": "In our tests on 35 oxides of early transition metals to which it gave over 4 eV, HSE06's gap was always wider than the measured one, mostly an edge of absorption, by 1.0 eV on average."}}, "run_times": {"this_property": ["Our DFT code, HSE06 single point with band energies (36 atoms, 15 k-points, bands at 11 k-points): 6.9 min on 16 vCPUs (AMD EPYC)."]}}